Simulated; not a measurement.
{"material": "amorphous Y₀.₉Be₀.₁O₁.₄₅ on GaN", "family": "amorphous insulators on GaN and silicon carbide", "design": {"channel": "GaN", "host": "Y", "guest": "Be", "share": 0.1, "nitrogen": 0}, "what": "one periodic stack of amorphous Y₀.₉Be₀.₁O₁.₄₅ and GaN(0001), with two interfaces", "formula": "Be4Ga120Y38H18N120O70", "method": "Quenched from the melt with the learned potential PET-MAD, and partly relaxed in r²SCAN with the channel's inner planes held. The barriers use this stack's line-up, HSE06 edges for the channel, and dielectric-dependent PBE0 edges for the vibrating glass. The channel is two mirrored halves, whose backs are capped with hydrogen and face each other across a gap.", "check_against_measurements": {"summary": "Barriers for holes were compared with 18 photoemission values from three groups, mostly of simple oxides on GaN. A change of insulator within one group's values was 0.63 eV off, against 1.03 eV for predicting no change, but among the metal oxides alone it was hardly better than predicting no change. Barriers for electrons failed the same check (1.6 eV off, no better than no change), and oxynitrides, the interface's own dipole and the other properties are unchecked.", "properties": {"barrier for holes": {"bar": "missed, with an error in a change of 0.63 eV, where 0.5 was allowed and predicting no change gives 1.03", "least_change_taken_as_resolved": "0.65 eV"}}, "failed": {"barrier for electrons": "an error in a change of 1.63 eV, against a bar of 0.50 and 1.60 for predicting no change"}}, "known_limit": "Against 12 measured cases on GaN and SiC, ten of this method's conduction edges were within about 0.8 eV, as often high as low. MgO's was about 3 eV too low, and that of an oxide of Al and Ti 1.5 eV too high. So a change in the barrier for electrons between insulators was no better than predicting none.", "caveats": ["By our own rule, a cell is partly crystallised if its cations' strongest Bragg peak is over half a perfect crystal's. Glassy ones have 0.15 to 0.4 of it, and some lie between.", "The hybrid's gaps of these glasses can miss those of real films by about 2 eV either way. Silica's is 9.9 eV against a measured 8.9 (Afanas'ev and Stesmans, 2000), and MgO's barriers on GaN are 2.3 eV for holes and 0.1 for electrons, against a measured 1.2 and 2.8 (Supardan and colleagues, 2019)."], "quench_ps": 13.8, "partly_crystallised": false, "strongest_bragg_peak_of_the_cations": 0.27, "barriers_ev": {"electrons": 1.481, "holes": 1.083}, "r2scan_gap_at_one_k_point_ev": 2.266, "largest_force_left_ev_angstrom": 0.263, "structure_from_learned_potential": {"lattice_angstrom": [[9.567, 5.524, 0.0], [-9.567, 5.524, 0.0], [0.0, 0.0, 45.782]], "sites_fractional": [["Ga", 0.0035, 0.5003, 0.6124], ["Ga", 0.1594, 0.8315, 0.6156], ["Ga", 0.9908, 0.9956, 0.6136], ["Ga", 0.1628, 0.3285, 0.6141], ["Ga", 0.3304, 0.6667, 0.614], ["Ga", 0.3363, 0.1704, 0.6129], ["Ga", 0.4972, 0.5076, 0.6149], ["Ga", 0.6648, 0.8379, 0.6125], ["Ga", 0.4972, 0.9978, 0.605], ["Ga", 0.6608, 0.3299, 0.6126], ["Ga", 0.8238, 0.6516, 0.6134], ["Ga", 0.8317, 0.1713, 0.6127], ["N", 0.1666, 0.6709, 0.5994], ["N", 0.3289, 0.9984, 0.5996], ["N", 0.163, 0.1612, 0.5998], ["N", 0.3282, 0.4984, 0.5996], ["N", 0.4946, 0.8299, 0.5976], ["N", 0.4991, 0.3401, 0.5991], ["N", 0.6653, 0.6695, 0.5996], ["N", 0.8309, 0.0034, 0.5985], ["N", 0.6623, 0.1652, 0.5975], ["N", 0.8321, 0.4916, 0.5982], ["N", 0.9915, 0.8276, 0.6001], ["N", 0.0012, 0.3331, 0.5984], ["Ga", 0.167, 0.6676, 0.5567], ["Ga", 0.3304, 0.9995, 0.5558], ["Ga", 0.1657, 0.1662, 0.5568], ["Ga", 0.3327, 0.4994, 0.5569], ["Ga", 0.4993, 0.8309, 0.555], ["Ga", 0.5, 0.335, 0.5565], ["Ga", 0.6666, 0.6665, 0.5567], ["Ga", 0.8335, 0.0007, 0.5562], ["Ga", 0.6681, 0.1683, 0.555], ["Ga", 0.8337, 0.4992, 0.556], ["Ga", 0.9986, 0.8324, 0.5571], ["Ga", 0.0008, 0.3336, 0.5562], ["N", 0.0, 0.5, 0.5421], ["N", 0.1667, 0.8333, 0.5421], ["N", 0.0, 0.0, 0.5421], ["N", 0.1667, 0.3333, 0.5421], ["N", 0.3333, 0.6667, 0.5421], ["N", 0.3333, 0.1667, 0.5421], ["N", 0.5, 0.5, 0.5421], ["N", 0.6667, 0.8333, 0.5421], ["N", 0.5, 0.0, 0.5421], ["N", 0.6667, 0.3333, 0.5421], ["N", 0.8333, 0.6667, 0.5421], ["N", 0.8333, 0.1667, 0.5421], ["Ga", 0.0, 0.5, 0.4994], ["Ga", 0.1667, 0.8333, 0.4994], ["Ga", 0.0, 0.0, 0.4994], ["Ga", 0.1667, 0.3333, 0.4994], ["Ga", 0.3333, 0.6667, 0.4994], ["Ga", 0.3333, 0.1667, 0.4994], ["Ga", 0.5, 0.5, 0.4994], ["Ga", 0.6667, 0.8333, 0.4994], ["Ga", 0.5, 0.0, 0.4994], ["Ga", 0.6667, 0.3333, 0.4994], ["Ga", 0.8333, 0.6667, 0.4994], ["Ga", 0.8333, 0.1667, 0.4994], ["N", 0.1667, 0.6667, 0.4854], ["N", 0.3333, 1.0, 0.4854], ["N", 0.1667, 0.1667, 0.4854], ["N", 0.3333, 0.5, 0.4854], ["N", 0.5, 0.8333, 0.4854], ["N", 0.5, 0.3333, 0.4854], ["N", 0.6667, 0.6667, 0.4854], ["N", 0.8333, 1.0, 0.4854], ["N", 0.6667, 0.1667, 0.4854], ["N", 0.8333, 0.5, 0.4854], ["N", 0.0, 0.8333, 0.4854], ["N", 1.0, 0.3333, 0.4854], ["Ga", 0.1667, 0.6667, 0.4427], ["Ga", 0.3333, 1.0, 0.4427], ["Ga", 0.1667, 0.1667, 0.4427], ["Ga", 0.3333, 0.5, 0.4427], ["Ga", 0.5, 0.8333, 0.4427], ["Ga", 0.5, 0.3333, 0.4427], ["Ga", 0.6667, 0.6667, 0.4427], ["Ga", 0.8333, 1.0, 0.4427], ["Ga", 0.6667, 0.1667, 0.4427], ["Ga", 0.8333, 0.5, 0.4427], ["Ga", 0.0, 0.8333, 0.4427], ["Ga", 1.0, 0.3333, 0.4427], ["N", 0.0, 0.5, 0.4287], ["N", 0.1667, 0.8333, 0.4287], ["N", 0.0, 0.0, 0.4287], ["N", 0.1667, 0.3333, 0.4287], ["N", 0.3333, 0.6667, 0.4287], ["N", 0.3333, 0.1667, 0.4287], ["N", 0.5, 0.5, 0.4287], ["N", 0.6667, 0.8333, 0.4287], ["N", 0.5, 0.0, 0.4287], ["N", 0.6667, 0.3333, 0.4287], ["N", 0.8333, 0.6667, 0.4287], ["N", 0.8333, 0.1667, 0.4287], ["Ga", 0.0, 0.5, 0.3859], ["Ga", 0.1667, 0.8333, 0.3859], ["Ga", 0.0, 0.0, 0.3859], ["Ga", 0.1667, 0.3333, 0.3859], ["Ga", 0.3333, 0.6667, 0.3859], ["Ga", 0.3333, 0.1667, 0.3859], ["Ga", 0.5, 0.5, 0.3859], ["Ga", 0.6667, 0.8333, 0.3859], ["Ga", 0.5, 0.0, 0.3859], ["Ga", 0.6667, 0.3333, 0.3859], ["Ga", 0.8333, 0.6667, 0.3859], ["Ga", 0.8333, 0.1667, 0.3859], ["N", 0.1667, 0.6667, 0.372], ["N", 0.3333, 1.0, 0.372], ["N", 0.1667, 0.1667, 0.372], ["N", 0.3333, 0.5, 0.372], ["N", 0.5, 0.8333, 0.372], ["N", 0.5, 0.3333, 0.372], ["N", 0.6667, 0.6667, 0.372], ["N", 0.8333, 1.0, 0.372], ["N", 0.6667, 0.1667, 0.372], ["N", 0.8333, 0.5, 0.372], ["N", 0.0, 0.8333, 0.372], ["N", 1.0, 0.3333, 0.372], ["H", 0.3333, 1.0, 0.3497], ["H", 0.1667, 0.1667, 0.3497], ["H", 0.3333, 0.5, 0.3497], ["H", 0.5, 0.8333, 0.3497], ["H", 0.6667, 0.6667, 0.3497], ["H", 0.6667, 0.1667, 0.3497], ["H", 0.8333, 0.5, 0.3497], ["H", 0.0, 0.8333, 0.3497], ["H", 1.0, 0.3333, 0.3497], ["Ga", 0.0022, 0.5042, 0.9994], ["Ga", 0.1634, 0.8399, 0.9994], ["Ga", 0.0002, 0.0031, 0.9983], ["Ga", 0.1751, 0.3386, 0.9982], ["Ga", 0.3372, 0.6677, 0.0005], ["Ga", 0.3367, 0.1666, 0.9971], ["Ga", 0.5026, 0.5016, 0.9995], ["Ga", 0.6657, 0.8281, 0.0002], ["Ga", 0.5061, 0.9914, 0.9992], ["Ga", 0.6633, 0.3303, 0.9996], ["Ga", 0.8346, 0.6691, 0.0042], ["Ga", 0.8352, 0.1699, 0.0088], ["N", 0.1693, 0.6716, 0.0132], ["N", 0.3403, 0.0007, 0.0123], ["N", 0.1687, 0.1673, 0.0125], ["N", 0.3359, 0.5018, 0.0143], ["N", 0.5029, 0.8302, 0.0154], ["N", 0.4989, 0.3329, 0.0134], ["N", 0.6659, 0.6662, 0.0159], ["N", 0.8322, 0.9998, 0.0137], ["N", 0.6651, 0.1645, 0.0146], ["N", 0.8324, 0.497, 0.0143], ["N", 0.9999, 0.8401, 0.0152], ["N", 0.0051, 0.3366, 0.0132], ["Ga", 0.1676, 0.6682, 0.0561], ["Ga", 0.3343, 0.0005, 0.0556], ["Ga", 0.1675, 0.1668, 0.0555], ["Ga", 0.3342, 0.5005, 0.0566], ["Ga", 0.5002, 0.8329, 0.0572], ["Ga", 0.4992, 0.3332, 0.0561], ["Ga", 0.6655, 0.666, 0.0575], ["Ga", 0.8333, 0.9973, 0.0574], ["Ga", 0.664, 0.1662, 0.0577], ["Ga", 0.8331, 0.4989, 0.0568], ["Ga", 0.0008, 0.8349, 0.0572], ["Ga", 0.0037, 0.3365, 0.0573], ["N", 0.0, 0.5, 0.0707], ["N", 0.1667, 0.8333, 0.0707], ["N", 0.0, 0.0, 0.0707], ["N", 0.1667, 0.3333, 0.0707], ["N", 0.3333, 0.6667, 0.0707], ["N", 0.3333, 0.1667, 0.0707], ["N", 0.5, 0.5, 0.0707], ["N", 0.6667, 0.8333, 0.0707], ["N", 0.5, 0.0, 0.0707], ["N", 0.6667, 0.3333, 0.0707], ["N", 0.8333, 0.6667, 0.0707], ["N", 0.8333, 0.1667, 0.0707], ["Ga", 0.0, 0.5, 0.1135], ["Ga", 0.1667, 0.8333, 0.1135], ["Ga", 0.0, 0.0, 0.1135], ["Ga", 0.1667, 0.3333, 0.1135], ["Ga", 0.3333, 0.6667, 0.1135], ["Ga", 0.3333, 0.1667, 0.1135], ["Ga", 0.5, 0.5, 0.1135], ["Ga", 0.6667, 0.8333, 0.1135], ["Ga", 0.5, 0.0, 0.1135], ["Ga", 0.6667, 0.3333, 0.1135], ["Ga", 0.8333, 0.6667, 0.1135], ["Ga", 0.8333, 0.1667, 0.1135], ["N", 0.1667, 0.6667, 0.1274], ["N", 0.3333, 1.0, 0.1274], ["N", 0.1667, 0.1667, 0.1274], ["N", 0.3333, 0.5, 0.1274], ["N", 0.5, 0.8333, 0.1274], ["N", 0.5, 0.3333, 0.1274], ["N", 0.6667, 0.6667, 0.1274], ["N", 0.8333, 1.0, 0.1274], ["N", 0.6667, 0.1667, 0.1274], ["N", 0.8333, 0.5, 0.1274], ["N", 0.0, 0.8333, 0.1274], ["N", 1.0, 0.3333, 0.1274], ["Ga", 0.1667, 0.6667, 0.1702], ["Ga", 0.3333, 1.0, 0.1702], ["Ga", 0.1667, 0.1667, 0.1702], ["Ga", 0.3333, 0.5, 0.1702], ["Ga", 0.5, 0.8333, 0.1702], ["Ga", 0.5, 0.3333, 0.1702], ["Ga", 0.6667, 0.6667, 0.1702], ["Ga", 0.8333, 1.0, 0.1702], ["Ga", 0.6667, 0.1667, 0.1702], ["Ga", 0.8333, 0.5, 0.1702], ["Ga", 0.0, 0.8333, 0.1702], ["Ga", 1.0, 0.3333, 0.1702], ["N", 0.0, 0.5, 0.1842], ["N", 0.1667, 0.8333, 0.1842], ["N", 0.0, 0.0, 0.1842], ["N", 0.1667, 0.3333, 0.1842], ["N", 0.3333, 0.6667, 0.1842], ["N", 0.3333, 0.1667, 0.1842], ["N", 0.5, 0.5, 0.1842], ["N", 0.6667, 0.8333, 0.1842], ["N", 0.5, 0.0, 0.1842], ["N", 0.6667, 0.3333, 0.1842], ["N", 0.8333, 0.6667, 0.1842], ["N", 0.8333, 0.1667, 0.1842], ["Ga", 0.0, 0.5, 0.2269], ["Ga", 0.1667, 0.8333, 0.2269], ["Ga", 0.0, 0.0, 0.2269], ["Ga", 0.1667, 0.3333, 0.2269], ["Ga", 0.3333, 0.6667, 0.2269], ["Ga", 0.3333, 0.1667, 0.2269], ["Ga", 0.5, 0.5, 0.2269], ["Ga", 0.6667, 0.8333, 0.2269], ["Ga", 0.5, 0.0, 0.2269], ["Ga", 0.6667, 0.3333, 0.2269], ["Ga", 0.8333, 0.6667, 0.2269], ["Ga", 0.8333, 0.1667, 0.2269], ["N", 0.1667, 0.6667, 0.2409], ["N", 0.3333, 1.0, 0.2409], ["N", 0.1667, 0.1667, 0.2409], ["N", 0.3333, 0.5, 0.2409], ["N", 0.5, 0.8333, 0.2409], ["N", 0.5, 0.3333, 0.2409], ["N", 0.6667, 0.6667, 0.2409], ["N", 0.8333, 1.0, 0.2409], ["N", 0.6667, 0.1667, 0.2409], ["N", 0.8333, 0.5, 0.2409], ["N", 0.0, 0.8333, 0.2409], ["N", 1.0, 0.3333, 0.2409], ["H", 0.3333, 1.0, 0.2632], ["H", 0.1667, 0.1667, 0.2632], ["H", 0.3333, 0.5, 0.2632], ["H", 0.5, 0.8333, 0.2632], ["H", 0.6667, 0.6667, 0.2632], ["H", 0.6667, 0.1667, 0.2632], ["H", 0.8333, 0.5, 0.2632], ["H", 0.0, 0.8333, 0.2632], ["H", 1.0, 0.3333, 0.2632], ["O", 0.8823, 0.0068, 0.7551], ["O", 0.9991, 0.6765, 0.9124], ["Y", 0.9683, 0.0258, 0.871], ["Y", 0.3286, 0.399, 0.7444], ["Y", 0.1764, 0.1423, 0.677], ["O", 0.9129, 0.4308, 0.7615], ["O", 0.3933, 0.9514, 0.7991], ["Y", 0.7884, 0.5228, 0.745], ["Y", 0.9534, 0.233, 0.7488], ["O", 0.8471, 0.9666, 0.8276], ["O", 0.8365, 0.7318, 0.7619], ["O", 0.3402, 0.1614, 0.957], ["Be", 0.6717, 0.6635, 0.9504], ["Y", 0.9496, 0.8318, 0.9292], ["O", 0.3345, 0.2876, 0.7073], ["Y", 0.3629, 0.3622, 0.8544], ["O", 0.5406, 0.8241, 0.8444], ["Y", 0.1847, 0.71, 0.937], ["O", 0.6454, 0.8725, 0.6507], ["Y", 0.818, 0.4975, 0.9386], ["O", 0.5277, 0.5316, 0.9599], ["O", 0.8766, 0.7722, 0.8614], ["O", 0.9833, 0.1856, 0.9047], ["O", 0.6662, 0.3646, 0.7121], ["O", 0.1324, 0.8497, 0.9604], ["Y", 0.9627, 0.6283, 0.866], ["O", 0.8169, 0.6722, 0.9647], ["O", 0.8087, 0.9104, 0.9028], ["O", 0.4159, 0.4388, 0.7919], ["O", 0.0709, 0.9345, 0.8011], ["O", 0.2072, 0.5717, 0.9038], ["Y", 0.8524, 0.3839, 0.808], ["O", 0.148, 0.1955, 0.7625], ["O", 0.0039, 0.5197, 0.9599], ["O", 0.3582, 0.1737, 0.8354], ["O", 0.4765, 0.186, 0.8905], ["Be", 0.5157, 0.8092, 0.9465], ["O", 0.2622, 0.6584, 0.7829], ["O", 0.6239, 0.1101, 0.7678], ["Be", 0.5714, 0.4899, 0.7996], ["O", 0.1452, 0.844, 0.6551], ["O", 0.6416, 0.3052, 0.6522], ["O", 0.4027, 0.0137, 0.7217], ["O", 0.119, 0.0056, 0.8988], ["O", 0.6972, 0.1491, 0.9118], ["O", 0.8422, 0.2211, 0.7082], ["Y", 0.0492, 0.1319, 0.8051], ["O", 0.501, 0.5335, 0.6553], ["Y", 0.1182, 0.5925, 0.7442], ["Y", 0.1761, 0.1832, 0.9326], ["O", 0.8237, 0.1949, 0.6516], ["O", 0.3403, 0.8983, 0.907], ["Y", 0.6946, 0.8059, 0.7427], ["O", 0.2058, 0.3608, 0.9589], ["Y", 0.6224, 0.1436, 0.7224], ["O", 0.3397, 0.6709, 0.6541], ["O", 0.5705, 0.8233, 0.7796], ["O", 0.5472, 0.9693, 0.9598], ["O", 0.3523, 0.1835, 0.6528], ["O", 0.1678, 0.8144, 0.7539], ["Y", 0.3575, 0.7465, 0.8753], ["O", 0.7489, 0.4599, 0.8909], ["O", 0.9679, 0.9902, 0.6547], ["Y", 0.9254, 0.778, 0.6778], ["O", 0.5357, 0.5185, 0.8803], ["O", 0.1605, 0.3152, 0.6548], ["Y", 0.4897, 0.1752, 0.7999], ["Y", 0.2329, 0.8549, 0.6984], ["Y", 0.7963, 0.0475, 0.9324], ["Y", 0.5208, 0.7154, 0.6837], ["Y", 0.2879, 0.0112, 0.8727], ["O", 0.0978, 0.9529, 0.7061], ["O", 0.9469, 0.6223, 0.8159], ["Y", 0.1738, 0.7966, 0.8041], ["O", 0.6622, 0.8119, 0.9593], ["O", 0.653, 0.414, 0.789], ["Y", 0.8005, 0.0248, 0.6793], ["O", 0.3623, 0.6904, 0.9602], ["O", 0.6087, 0.9256, 0.7142], ["Y", 0.8332, 0.3895, 0.6757], ["O", 0.6605, 0.3061, 0.96], ["O", 0.9083, 0.219, 0.7972], ["O", 0.6598, 0.1917, 0.8278], ["O", 0.3029, 0.5356, 0.849], ["Y", 0.0981, 0.3797, 0.8772], ["O", 0.7675, 0.8101, 0.6978], ["O", 0.9789, 0.0219, 0.9581], ["Y", 0.1841, 0.4948, 0.6785], ["Y", 0.6556, 0.7449, 0.874], ["Y", 0.6887, 0.2542, 0.8745], ["Y", 0.6827, 0.0108, 0.808], ["Y", 0.0515, 0.9448, 0.7519], ["O", 0.1205, 0.2262, 0.8474], ["Y", 0.8482, 0.7616, 0.8125], ["O", 0.7199, 0.646, 0.9181], ["O", 0.9243, 0.405, 0.8565], ["O", 0.1446, 0.4144, 0.7273], ["Y", 0.4295, 0.6437, 0.8094], ["Y", 0.4191, 0.8706, 0.7555], ["O", 0.2728, 0.3431, 0.8987], ["Be", 0.6566, 0.5245, 0.8962], ["O", 0.1955, 0.7905, 0.8531], ["O", 0.9633, 0.6154, 0.7105], ["O", 0.5061, 0.7536, 0.9114], ["O", 0.5126, 0.5946, 0.7256], ["Y", 0.4925, 0.1092, 0.9336], ["O", 0.2927, 0.7001, 0.7124], ["O", 0.6239, 0.6184, 0.8206], ["Y", 0.3721, 0.5267, 0.9281], ["O", 0.0281, 0.5014, 0.6528], ["O", 0.806, 0.5977, 0.6522], ["Y", 0.5167, 0.372, 0.6784]]}, "structure_after_r2scan": {"lattice_angstrom": [[9.567, 5.524, 0.0], [-9.567, 5.524, 0.0], [0.0, 0.0, 45.782]], "sites_fractional": [["Ga", 0.0055, 0.5007, 0.6121], ["Ga", 0.1608, 0.8318, 0.615], ["Ga", 0.9928, 0.9958, 0.6137], ["Ga", 0.1644, 0.3291, 0.6139], ["Ga", 0.3322, 0.6677, 0.6141], ["Ga", 0.3378, 0.1706, 0.6129], ["Ga", 0.4984, 0.5085, 0.6153], ["Ga", 0.666, 0.8376, 0.6127], ["Ga", 0.499, 0.9987, 0.6055], ["Ga", 0.6631, 0.3307, 0.6122], ["Ga", 0.8254, 0.6529, 0.6136], ["Ga", 0.8332, 0.1709, 0.6126], ["N", 0.1685, 0.6713, 0.5992], ["N", 0.3305, 0.9992, 0.5994], ["N", 0.1647, 0.1617, 0.5998], ["N", 0.3298, 0.4995, 0.5996], ["N", 0.4966, 0.8309, 0.5978], ["N", 0.5006, 0.3409, 0.5991], ["N", 0.6661, 0.6696, 0.5996], ["N", 0.8323, 0.003, 0.5986], ["N", 0.6641, 0.1656, 0.5974], ["N", 0.8342, 0.4931, 0.5982], ["N", 0.9927, 0.8281, 0.5999], ["N", 0.0025, 0.3331, 0.5982], ["Ga", 0.1672, 0.6676, 0.5567], ["Ga", 0.3308, 0.9996, 0.5559], ["Ga", 0.1657, 0.1661, 0.5569], ["Ga", 0.3329, 0.4995, 0.557], ["Ga", 0.4994, 0.831, 0.5553], ["Ga", 0.5003, 0.3354, 0.5566], ["Ga", 0.6666, 0.6666, 0.5569], ["Ga", 0.8337, 0.0005, 0.5564], ["Ga", 0.6682, 0.1682, 0.5551], ["Ga", 0.834, 0.4995, 0.5561], ["Ga", 0.9985, 0.8324, 0.5571], ["Ga", 0.001, 0.3336, 0.5562], ["N", 0.0, 0.5, 0.5421], ["N", 0.1667, 0.8333, 0.5421], ["N", 0.0, 0.0, 0.5421], ["N", 0.1667, 0.3333, 0.5421], ["N", 0.3333, 0.6667, 0.5421], ["N", 0.3333, 0.1667, 0.5421], ["N", 0.5, 0.5, 0.5421], ["N", 0.6667, 0.8333, 0.5421], ["N", 0.5, 0.0, 0.5421], ["N", 0.6667, 0.3333, 0.5421], ["N", 0.8333, 0.6667, 0.5421], ["N", 0.8333, 0.1667, 0.5421], ["Ga", 0.0, 0.5, 0.4994], ["Ga", 0.1667, 0.8333, 0.4994], ["Ga", 0.0, 0.0, 0.4994], ["Ga", 0.1667, 0.3333, 0.4994], ["Ga", 0.3333, 0.6667, 0.4994], ["Ga", 0.3333, 0.1667, 0.4994], ["Ga", 0.5, 0.5, 0.4994], ["Ga", 0.6667, 0.8333, 0.4994], ["Ga", 0.5, 0.0, 0.4994], ["Ga", 0.6667, 0.3333, 0.4994], ["Ga", 0.8333, 0.6667, 0.4994], ["Ga", 0.8333, 0.1667, 0.4994], ["N", 0.1667, 0.6667, 0.4854], ["N", 0.3333, 1.0, 0.4854], ["N", 0.1667, 0.1667, 0.4854], ["N", 0.3333, 0.5, 0.4854], ["N", 0.5, 0.8333, 0.4854], ["N", 0.5, 0.3333, 0.4854], ["N", 0.6667, 0.6667, 0.4854], ["N", 0.8333, 1.0, 0.4854], ["N", 0.6667, 0.1667, 0.4854], ["N", 0.8333, 0.5, 0.4854], ["N", 0.0, 0.8333, 0.4854], ["N", 1.0, 0.3333, 0.4854], ["Ga", 0.1667, 0.6667, 0.4427], ["Ga", 0.3333, 1.0, 0.4427], ["Ga", 0.1667, 0.1667, 0.4427], ["Ga", 0.3333, 0.5, 0.4427], ["Ga", 0.5, 0.8333, 0.4427], ["Ga", 0.5, 0.3333, 0.4427], ["Ga", 0.6667, 0.6667, 0.4427], ["Ga", 0.8333, 1.0, 0.4427], ["Ga", 0.6667, 0.1667, 0.4427], ["Ga", 0.8333, 0.5, 0.4427], ["Ga", 0.0, 0.8333, 0.4427], ["Ga", 1.0, 0.3333, 0.4427], ["N", 0.0, 0.5, 0.4287], ["N", 0.1667, 0.8333, 0.4287], ["N", 0.0, 0.0, 0.4287], ["N", 0.1667, 0.3333, 0.4287], ["N", 0.3333, 0.6667, 0.4287], ["N", 0.3333, 0.1667, 0.4287], ["N", 0.5, 0.5, 0.4287], ["N", 0.6667, 0.8333, 0.4287], ["N", 0.5, 0.0, 0.4287], ["N", 0.6667, 0.3333, 0.4287], ["N", 0.8333, 0.6667, 0.4287], ["N", 0.8333, 0.1667, 0.4287], ["Ga", 0.0, 0.5, 0.3859], ["Ga", 0.1667, 0.8333, 0.3859], ["Ga", 0.0, 0.0, 0.3859], ["Ga", 0.1667, 0.3333, 0.3859], ["Ga", 0.3333, 0.6667, 0.3859], ["Ga", 0.3333, 0.1667, 0.3859], ["Ga", 0.5, 0.5, 0.3859], ["Ga", 0.6667, 0.8333, 0.3859], ["Ga", 0.5, 0.0, 0.3859], ["Ga", 0.6667, 0.3333, 0.3859], ["Ga", 0.8333, 0.6667, 0.3859], ["Ga", 0.8333, 0.1667, 0.3859], ["N", 0.1667, 0.6667, 0.372], ["N", 0.3333, 1.0, 0.372], ["N", 0.1667, 0.1667, 0.372], ["N", 0.3333, 0.5, 0.372], ["N", 0.5, 0.8333, 0.372], ["N", 0.5, 0.3333, 0.372], ["N", 0.6667, 0.6667, 0.372], ["N", 0.8333, 1.0, 0.372], ["N", 0.6667, 0.1667, 0.372], ["N", 0.8333, 0.5, 0.372], ["N", 0.0, 0.8333, 0.372], ["N", 1.0, 0.3333, 0.372], ["H", 0.3333, 1.0, 0.3497], ["H", 0.1667, 0.1667, 0.3497], ["H", 0.3333, 0.5, 0.3497], ["H", 0.5, 0.8333, 0.3497], ["H", 0.6667, 0.6667, 0.3497], ["H", 0.6667, 0.1667, 0.3497], ["H", 0.8333, 0.5, 0.3497], ["H", 0.0, 0.8333, 0.3497], ["H", 1.0, 0.3333, 0.3497], ["Ga", 0.002, 0.5038, 0.9989], ["Ga", 0.1643, 0.8393, 0.9994], ["Ga", 0.0025, 0.0047, 0.9983], ["Ga", 0.1751, 0.3374, 0.9983], ["Ga", 0.3373, 0.6685, 0.0008], ["Ga", 0.3382, 0.166, 0.9969], ["Ga", 0.5025, 0.5014, 0.0002], ["Ga", 0.6661, 0.8274, 0.9996], ["Ga", 0.5071, 0.991, 0.9991], ["Ga", 0.6638, 0.3302, 0.9993], ["Ga", 0.834, 0.6689, 0.0025], ["Ga", 0.835, 0.1696, 0.0087], ["N", 0.1689, 0.6708, 0.0133], ["N", 0.341, 0.0, 0.0123], ["N", 0.1708, 0.1676, 0.0127], ["N", 0.3355, 0.5019, 0.0145], ["N", 0.5043, 0.8302, 0.0154], ["N", 0.4997, 0.3325, 0.0135], ["N", 0.6675, 0.6668, 0.0157], ["N", 0.833, 0.9995, 0.0135], ["N", 0.6652, 0.1645, 0.0146], ["N", 0.8327, 0.498, 0.0138], ["N", 0.9994, 0.839, 0.0147], ["N", 0.0053, 0.3366, 0.0132], ["Ga", 0.1674, 0.668, 0.0561], ["Ga", 0.3345, 0.0004, 0.0555], ["Ga", 0.1679, 0.1668, 0.0556], ["Ga", 0.3341, 0.5006, 0.0566], ["Ga", 0.5005, 0.8329, 0.0571], ["Ga", 0.4992, 0.3331, 0.056], ["Ga", 0.6661, 0.6663, 0.0573], ["Ga", 0.8332, 0.9971, 0.0572], ["Ga", 0.6638, 0.1663, 0.0576], ["Ga", 0.833, 0.4995, 0.0564], ["Ga", 0.0003, 0.8344, 0.0568], ["Ga", 0.0038, 0.3367, 0.0571], ["N", 0.0, 0.5, 0.0707], ["N", 0.1667, 0.8333, 0.0707], ["N", 0.0, 0.0, 0.0707], ["N", 0.1667, 0.3333, 0.0707], ["N", 0.3333, 0.6667, 0.0707], ["N", 0.3333, 0.1667, 0.0707], ["N", 0.5, 0.5, 0.0707], ["N", 0.6667, 0.8333, 0.0707], ["N", 0.5, 0.0, 0.0707], ["N", 0.6667, 0.3333, 0.0707], ["N", 0.8333, 0.6667, 0.0707], ["N", 0.8333, 0.1667, 0.0707], ["Ga", 0.0, 0.5, 0.1135], ["Ga", 0.1667, 0.8333, 0.1135], ["Ga", 0.0, 0.0, 0.1135], ["Ga", 0.1667, 0.3333, 0.1135], ["Ga", 0.3333, 0.6667, 0.1135], ["Ga", 0.3333, 0.1667, 0.1135], ["Ga", 0.5, 0.5, 0.1135], ["Ga", 0.6667, 0.8333, 0.1135], ["Ga", 0.5, 0.0, 0.1135], ["Ga", 0.6667, 0.3333, 0.1135], ["Ga", 0.8333, 0.6667, 0.1135], ["Ga", 0.8333, 0.1667, 0.1135], ["N", 0.1667, 0.6667, 0.1274], ["N", 0.3333, 1.0, 0.1274], ["N", 0.1667, 0.1667, 0.1274], ["N", 0.3333, 0.5, 0.1274], ["N", 0.5, 0.8333, 0.1274], ["N", 0.5, 0.3333, 0.1274], ["N", 0.6667, 0.6667, 0.1274], ["N", 0.8333, 1.0, 0.1274], ["N", 0.6667, 0.1667, 0.1274], ["N", 0.8333, 0.5, 0.1274], ["N", 0.0, 0.8333, 0.1274], ["N", 1.0, 0.3333, 0.1274], ["Ga", 0.1667, 0.6667, 0.1702], ["Ga", 0.3333, 1.0, 0.1702], ["Ga", 0.1667, 0.1667, 0.1702], ["Ga", 0.3333, 0.5, 0.1702], ["Ga", 0.5, 0.8333, 0.1702], ["Ga", 0.5, 0.3333, 0.1702], ["Ga", 0.6667, 0.6667, 0.1702], ["Ga", 0.8333, 1.0, 0.1702], ["Ga", 0.6667, 0.1667, 0.1702], ["Ga", 0.8333, 0.5, 0.1702], ["Ga", 0.0, 0.8333, 0.1702], ["Ga", 1.0, 0.3333, 0.1702], ["N", 0.0, 0.5, 0.1842], ["N", 0.1667, 0.8333, 0.1842], ["N", 0.0, 0.0, 0.1842], ["N", 0.1667, 0.3333, 0.1842], ["N", 0.3333, 0.6667, 0.1842], ["N", 0.3333, 0.1667, 0.1842], ["N", 0.5, 0.5, 0.1842], ["N", 0.6667, 0.8333, 0.1842], ["N", 0.5, 0.0, 0.1842], ["N", 0.6667, 0.3333, 0.1842], ["N", 0.8333, 0.6667, 0.1842], ["N", 0.8333, 0.1667, 0.1842], ["Ga", 0.0, 0.5, 0.2269], ["Ga", 0.1667, 0.8333, 0.2269], ["Ga", 0.0, 0.0, 0.2269], ["Ga", 0.1667, 0.3333, 0.2269], ["Ga", 0.3333, 0.6667, 0.2269], ["Ga", 0.3333, 0.1667, 0.2269], ["Ga", 0.5, 0.5, 0.2269], ["Ga", 0.6667, 0.8333, 0.2269], ["Ga", 0.5, 0.0, 0.2269], ["Ga", 0.6667, 0.3333, 0.2269], ["Ga", 0.8333, 0.6667, 0.2269], ["Ga", 0.8333, 0.1667, 0.2269], ["N", 0.1667, 0.6667, 0.2409], ["N", 0.3333, 1.0, 0.2409], ["N", 0.1667, 0.1667, 0.2409], ["N", 0.3333, 0.5, 0.2409], ["N", 0.5, 0.8333, 0.2409], ["N", 0.5, 0.3333, 0.2409], ["N", 0.6667, 0.6667, 0.2409], ["N", 0.8333, 1.0, 0.2409], ["N", 0.6667, 0.1667, 0.2409], ["N", 0.8333, 0.5, 0.2409], ["N", 0.0, 0.8333, 0.2409], ["N", 1.0, 0.3333, 0.2409], ["H", 0.3333, 1.0, 0.2632], ["H", 0.1667, 0.1667, 0.2632], ["H", 0.3333, 0.5, 0.2632], ["H", 0.5, 0.8333, 0.2632], ["H", 0.6667, 0.6667, 0.2632], ["H", 0.6667, 0.1667, 0.2632], ["H", 0.8333, 0.5, 0.2632], ["H", 0.0, 0.8333, 0.2632], ["H", 1.0, 0.3333, 0.2632], ["O", 0.8697, 0.0041, 0.7647], ["O", 0.9977, 0.6779, 0.9121], ["Y", 0.9742, 0.0233, 0.8703], ["Y", 0.3294, 0.3956, 0.7446], ["Y", 0.182, 0.1458, 0.6773], ["O", 0.9203, 0.4331, 0.7605], ["O", 0.3928, 0.9584, 0.7962], ["Y", 0.7964, 0.5242, 0.7439], ["Y", 0.9583, 0.2363, 0.749], ["O", 0.8594, 0.9753, 0.828], ["O", 0.8599, 0.7393, 0.7586], ["O", 0.3428, 0.1585, 0.9569], ["Be", 0.6646, 0.6554, 0.9491], ["Y", 0.9594, 0.837, 0.9299], ["O", 0.3411, 0.2923, 0.707], ["Y", 0.3686, 0.3586, 0.8514], ["O", 0.5416, 0.8078, 0.8454], ["Y", 0.1842, 0.7093, 0.9359], ["O", 0.6483, 0.8682, 0.6513], ["Y", 0.8152, 0.4946, 0.9372], ["O", 0.5223, 0.5293, 0.961], ["O", 0.877, 0.7716, 0.8605], ["O", 0.9946, 0.186, 0.9041], ["O", 0.6751, 0.3666, 0.7109], ["O", 0.133, 0.8472, 0.9605], ["Y", 0.9676, 0.6295, 0.8651], ["O", 0.813, 0.67, 0.9626], ["O", 0.8201, 0.9079, 0.9044], ["O", 0.4081, 0.4201, 0.7953], ["O", 0.0795, 0.9377, 0.8002], ["O", 0.2056, 0.5678, 0.9037], ["Y", 0.8616, 0.3895, 0.8071], ["O", 0.1416, 0.1895, 0.7592], ["O", 0.0016, 0.5181, 0.9594], ["O", 0.3665, 0.1688, 0.8355], ["O", 0.4859, 0.1835, 0.8902], ["Be", 0.5179, 0.8102, 0.9467], ["O", 0.2654, 0.6602, 0.7826], ["O", 0.6394, 0.1223, 0.7666], ["Be", 0.5724, 0.4902, 0.794], ["O", 0.147, 0.8434, 0.6544], ["O", 0.6475, 0.3071, 0.6516], ["O", 0.4109, 0.0167, 0.7192], ["O", 0.1271, 0.0058, 0.8988], ["O", 0.7042, 0.1456, 0.9113], ["O", 0.8494, 0.2176, 0.708], ["Y", 0.0591, 0.1342, 0.804], ["O", 0.5014, 0.5331, 0.6556], ["Y", 0.1251, 0.5947, 0.7433], ["Y", 0.1858, 0.1865, 0.931], ["O", 0.825, 0.1907, 0.6515], ["O", 0.3435, 0.8959, 0.907], ["Y", 0.6959, 0.7975, 0.7457], ["O", 0.2026, 0.3565, 0.959], ["Y", 0.6295, 0.145, 0.7213], ["O", 0.3431, 0.6743, 0.6542], ["O", 0.5664, 0.8331, 0.7788], ["O", 0.5504, 0.9692, 0.96], ["O", 0.356, 0.1848, 0.6526], ["O", 0.1749, 0.817, 0.7522], ["Y", 0.3581, 0.7398, 0.8744], ["O", 0.7581, 0.4555, 0.8901], ["O", 0.9723, 0.9905, 0.6546], ["Y", 0.9302, 0.7788, 0.6785], ["O", 0.576, 0.521, 0.865], ["O", 0.1646, 0.3168, 0.6545], ["Y", 0.5006, 0.1791, 0.7995], ["Y", 0.2377, 0.8549, 0.6974], ["Y", 0.8086, 0.0517, 0.9323], ["Y", 0.5229, 0.7186, 0.6853], ["Y", 0.2951, 0.0097, 0.8722], ["O", 0.1055, 0.9559, 0.7054], ["O", 0.9498, 0.6254, 0.8155], ["Y", 0.1802, 0.7986, 0.8028], ["O", 0.6614, 0.8088, 0.9588], ["O", 0.6537, 0.4114, 0.7858], ["Y", 0.8039, 0.0214, 0.6796], ["O", 0.361, 0.6938, 0.9606], ["O", 0.6147, 0.9248, 0.7146], ["Y", 0.8381, 0.3862, 0.6754], ["O", 0.6618, 0.305, 0.9597], ["O", 0.9302, 0.2371, 0.7974], ["O", 0.6727, 0.1933, 0.8265], ["O", 0.3036, 0.5326, 0.8483], ["Y", 0.1063, 0.3802, 0.8752], ["O", 0.7776, 0.8158, 0.7002], ["O", 0.987, 0.0257, 0.9581], ["Y", 0.1891, 0.4964, 0.6782], ["Y", 0.6585, 0.7446, 0.8767], ["Y", 0.698, 0.2508, 0.8733], ["Y", 0.7106, 0.0231, 0.8025], ["Y", 0.056, 0.9424, 0.7511], ["O", 0.1285, 0.2214, 0.8477], ["Y", 0.8578, 0.7697, 0.8111], ["O", 0.6877, 0.6195, 0.916], ["O", 0.9339, 0.4083, 0.8557], ["O", 0.1505, 0.416, 0.7269], ["Y", 0.4371, 0.6484, 0.8083], ["Y", 0.4223, 0.8743, 0.754], ["O", 0.2955, 0.3549, 0.8986], ["Be", 0.6585, 0.5142, 0.8907], ["O", 0.201, 0.7902, 0.8526], ["O", 0.9726, 0.6142, 0.7092], ["O", 0.5051, 0.7494, 0.9117], ["O", 0.5148, 0.5942, 0.7274], ["Y", 0.498, 0.108, 0.933], ["O", 0.3027, 0.703, 0.7121], ["O", 0.64, 0.6473, 0.8003], ["Y", 0.3645, 0.526, 0.9303], ["O", 0.0316, 0.4999, 0.6521], ["O", 0.8073, 0.6017, 0.6522], ["Y", 0.5228, 0.373, 0.6779]]}, "definitions": "The barrier for holes is the channel's valence edge less the insulator's, and that for electrons is the insulator's conduction edge less the channel's. By our own rule, the glass's valence edge passes over one filled level for every 20 anions, which in oxides usually puts it 0.2 to 0.7 eV under the highest, and with nitrogen can put it further. Its conduction edge passes over up to as many empty levels that are spread over fewer than ten atoms.", "run_times": ["r²SCAN and HSE06 on the channel's crystal (4 atoms): 11 s on 16 vCPUs (Intel Xeon).", "melt, quench and vibrations of the glass with PET-MAD, 6 runs (98 atoms): 965 to 1,027 s each on 4 vCPUs (Intel Xeon).", "r²SCAN relaxation of the glass in the DFT code, 6 runs (98 atoms): 163 to 1,321 s each on 16 vCPUs (AMD EPYC, Intel Xeon).", "levels of the glass in the DFT code, once with HSE06 and twice with dielectric-dependent PBE0, 6 runs (98 atoms): 182 to 1,162 s each on 16 vCPUs (AMD EPYC, Intel Xeon).", "melt and quench of the insulator on the channel with PET-MAD, 10 runs (280 atoms): 864 to 1,283 s each on 16 vCPUs (AMD EPYC, Intel Xeon).", "r²SCAN relaxation of the stack in the DFT code, 10 runs (370 atoms): 314 to 1,028 s each on 16 vCPUs (AMD EPYC, Intel Xeon)."]}